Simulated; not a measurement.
{"formula": "Pd2Si", "space_group": "P-62m", "property": "sound speeds, the Debye temperature, and rough estimates of the thermal conductivity", "method": {"name": "Christoffel's equation for sound, starting from the crystal as relaxed in LAK", "program": "VASP 6.6.1", "run_in": "LAK", "by_quantity": ["Debye temperature, longitudinal speed of sound, transverse speed of sound: LAK, from the elastic constants"], "in_general": "The elastic constants, from strained cells in the ground state's own method, give the speeds and the Debye temperature. Cahill's model gives the conductivity of a glass, and Slack's formula a rough one for the crystal, with no scattering calculated and the anharmonicity guessed from Poisson's ratio. In our test on 51 measured crystals, with r²SCAN's elastic constants, Slack's was typically off by a factor of 2.6, either way. The ground state's own program gives the stresses. Our own scripts fit the elastic constants to them, and apply the published formulas."}, "structure": {"cell": {"a": 6.559, "c": 3.569}, "sites": [["Pd", "3f", 0.3953, 0, 0], ["Pd", "3g", 0.7366, 0, 0.5], ["Si", "1a", 0, 0, 0], ["Si", "2d", "1/3", "2/3", 0.5]], "relaxed_in": "LAK", "starting_structure": "a measured one from the Crystallography Open Database"}, "values": {"longitudinal_sound_speed_of_a_polycrystal_in_km/s": 4.92, "shear_sound_speed_of_a_polycrystal_in_km/s": 2.19, "Debye_mean_of_the_sound_speeds_in_km/s": 2.37, "highest_sound_speed_in_any_direction_in_km/s": 5.36, "lowest_sound_speed_in_any_direction_in_km/s": 1.64, "acoustic_impedance_of_a_polycrystal_in_MRayl": 44.5, "Debye_temperature_from_the_elastic_constants_in_K": 287, "least_lattice_thermal_conductivity_at_300_K_by_Cahill's_model_in_W/(m_K)": 0.78, "lattice_thermal_conductivity_at_300_K_by_Slack's_formula_in_W/(m_K)": null}, "notes_on_the_results": {"notes": ["Sound, from the elastic constants by VASP's LAK: in a polycrystal 4.92 km/s lengthwise and 2.19 in shear, from a bulk modulus of 161 GPa, a shear modulus of 43.1 GPa and a density of 9.03 g/cm³. Its acoustic impedance is 44.5 MRayl.", "The three waves' speeds in km/s are 4.78, 3.20 and 1.64 along a; 4.41, 3.20 and 3.20 along c. Over all directions they range from 1.64 to 5.36.", "Debye temperature: 287 K, from a mean speed of 2.37 km/s, which is over the single crystal's directions and weights the slowest waves most.", "Cahill's model gives 0.78 W/(m K) at 300 K for the conductivity that its lattice would have as a glass, which is roughly the least that it could have.", "In LAK it is a metal, whose electrons carry and scatter heat, so Slack's estimate is left out."]}, "run_times": {"this_calculation": ["The learned potential PET-OMat, finite-difference Hessian to precondition DFT's relaxation, 4 runs (9 atoms): 9 to 11 s each on 4 vCPUs (AMD EPYC), summing to 39 s.", "VASP, LAK relaxation in a fixed cell for the elastic constants, 2 runs (9 atoms, 1,296 k-points): 7.1 min (2 steps) and 9.9 min (3 steps) on 16 vCPUs (AMD EPYC).", "VASP, LAK relaxation in a fixed cell for the elastic constants, 2 runs (9 atoms, 1,296 k-points, 4 steps): 14 to 22 min each on 32 vCPUs.", "Together these used 23 vCPU-hours."]}}